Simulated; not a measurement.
{"formula": "DyBO3", "space_group": "P-1", "property": "effective masses", "method": {"name": "r²SCAN without spin–orbit coupling or phonons, as the bare bands' conductivity masses, averaged over each edge's carriers at 300 K", "program": "Our DFT code and BoltzTraP2 26.3.1", "known_error": "We have no test with 4f electrons in the core, and in our tests against HSE06 with spin–orbit coupling, r²SCAN's mean masses were 8% off for the electrons of 12 semiconductors and 13% off for the holes of nine, which were mostly too light."}, "notes": ["A carrier's mass is the harmonic mean over directions.", "The distance to the next band is the least at one k-point, among the states within 0.1 eV of the edge.", "Real 4f levels, which are left out, can lie within the gap, and then take the place of a band edge.", "Coordinates of k are in the reciprocal axes of the conventional cell.", "The remaining notes are on the crystal's structure and ground state.", "The measured crystal that matches it was made under high pressure, and may be only metastable at normal pressure.", "A real form can lie above another if it is made at high pressure or temperature. DFT can also misrank two forms, as r²SCAN puts rutile above anatase, and hcp Co above bcc.", "Dy is calculated as trivalent, with its 4f electrons held in the core, so their moment and levels are left out. Its PAW file is pslibrary's, regenerated with an added f projector that was set by agreement with VASP.", "The gap in r²SCAN is usually too narrow, but the 4f levels that are left out, above all Pr's and Tb's, can really lie inside a wide gap, and make the real one narrower still."], "caution": "Some of these results are doubtful; see the notes after them.", "structure": {"cell": {"a": 6.109, "b": 6.35, "c": 6.354, "alpha": 92.3, "beta": 107.82, "gamma": 108.03}, "sites": [["Dy", "2i", 0.0542, 0.3435, 0.2712], ["Dy", "2i", 0.4396, 0.2209, 0.8189], ["B", "2i", 0.0225, 0.7863, 0.2386], ["B", "2i", 0.4853, 0.2675, 0.2793], ["O", "2i", 0.0355, 0.0243, 0.774], ["O", "2i", 0.0906, 0.3688, 0.6451], ["O", "2i", 0.1528, 0.7174, 0.1246], ["O", "2i", 0.3697, 0.385, 0.1274], ["O", "2i", 0.3815, 0.8392, 0.7958], ["O", "2i", 0.4451, 0.261, 0.4762]], "relaxed_in": "r²SCAN", "starting_structure": "a measured one from the Crystallography Open Database"}, "values": {"electron_mass_mₑ": 2.5, "electron_masses_by_direction_mₑ": {"at 6° from c": 1.9, "at 4° from [1−10]": 2.5, "at 19° from [110]": 3.4}, "electron_density_of_states_mass_mₑ": 4.3, "effective_density_of_conduction_states_at_300_K_per_cm3": 2.2e+20, "conduction_bottom_at": "zone-boundary point k = (0.5, −0.5, 0)", "distance_to_the_next_conduction_band_eV": 0.19, "hole_mass_mₑ": 2.5, "hole_masses_by_direction_mₑ": {"at 4° from [1−1−1]": 1.3, "at 3° from [01−1]": 2.8, "at 20° from [111]": 11}, "hole_density_of_states_mass_mₑ": 3.2, "effective_density_of_valence_states_at_300_K_per_cm3": 1.4e+20, "valence_top_at": "Γ", "distance_to_the_next_valence_band_eV": 0.17}, "ground_state": {"method": "r²SCAN", "program": "our DFT code", "energy_above_hull_meV_per_atom": 23, "magnetic_order_without_4f_moments": "none"}, "notes_on_the_results": {"notes": ["HSE06 puts the conduction bottom at Γ, so the electrons' masses may differ from these.", "The remaining notes are on the crystal's structure and ground state.", "The crystal lies 23 meV per atom above another structure of this formula, one built by analogy with a form of ErBO₃, in space group C2/c."]}, "run_times": {"this_property": ["Our DFT code, r²SCAN single point with band energies, 5 runs (20 atoms, 48 k-points): from 7 s (bands at 128 k-points) to 21 s (bands at 293 k-points) on 16 vCPUs (AMD EPYC), summing to 76 s.", "BoltzTraP2, band interpolation and Boltzmann transport (20 atoms, 7 bands, 648 irreducible k-points): 16 s on 4 vCPUs (AMD EPYC).", "Together these used 21 vCPU-minutes."]}}